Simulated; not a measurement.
{"formula": "C6H14Mn2N2O10P2", "space_group": "P2_1/c", "property": "relaxed structure and formation energy", "method": {"name": "r²SCAN+rVV10", "program": "dft", "known_error": "On molecular and organic crystals with hydrogen in our tests, none with a Hubbard U, it put 14 formation energies 0.1 eV per atom below their measured enthalpies, and made volumes 5% too small, on average. Its competing phases and elements may have used any of our builds. Put on one zero, their energies agreed within 0.13 meV per atom in nine of ten, but about one magnetic run in fifty ended in another state."}, "notes": ["The hull is built from a list of measured and predicted phases of these elements, in the same method. Most of those were relaxed by a learned potential and then loosely by DFT, which in a few left the potential's cell as it was.", "In our tests the cohesive energies of 22 transition metals missed by 0.4 eV per atom on average, and a compound carries its elements' errors in proportion.", "The formation energy leaves out zero-point energy, which matters with so much hydrogen, and in our tests those of compounds rich in N–H bonds lay 0.06 to 0.19 eV per atom below their measured enthalpies.", "An organic compound can lie far above the hull and still keep, since its bonds change only over high barriers.", "The groups are judged by their atoms' distances, and leave out bonds to metals.", "A label such as H1 counts that element's sites, in the structure's order.", "Our list of phases has no other structure of this formula, so none was compared.", "Without a U, the gap in r²SCAN+rVV10 of a compound with moments on an open d shell can be several times too narrow.", "r²SCAN+rVV10 can choose the wrong magnetic order, or give one to a crystal that really has none."], "values": {"formation_energy_eV_per_atom": -0.973, "energy_above_hull_meV_per_atom": 157, "cohesive_energy_eV_per_atom": 4.61, "band_gap_eV": 2.07, "gap_is_direct": true, "least_direct_gap_eV": 2.07, "density_g_per_cm3": 2.28, "volume_Å3_per_atom": 9.03, "magnetic_order": "antiferromagnetic", "kind_of_order_is_decided_in_this_method": true, "net_moment_μB_per_formula_unit": 0.0, "covalent_groups_of_non_metals_per_formula_unit": {"C4H12N2": 1, "HPO3": 2, "C2O4": 1}, "dimensions_of_bonding": 3, "is_polar": false, "nearest_neighbours_Å": {"N–H": 1.04, "H–C": 1.09, "C–O": 1.25, "H–P": 1.41, "P–O": 1.51, "Mn–O": 2.07}, "neighbours": {"N": "2 H at 1.04 and 1.05 Å (109° apart) and 2 C at 1.49 Å (C–N–C 111°)", "H1, H2, H3 and H5": "1 C at 1.09 Å", "H4": "1 N at 1.05 Å, facing 1 O at 1.69 Å (N–H···O 170°)", "H6": "1 N at 1.04 Å, facing 1 O at 1.78 Å (N–H···O 154°)", "H7": "1 P at 1.41 Å", "Mn": "6 O at 2.07 to 2.32 Å [MnO₆ octahedron, uneven bonds, angles 73 to 109°]", "C1 and C3": "2 H at 1.09 Å (108° apart), 1 N at 1.49 Å and 1 C at 1.51 Å (N–C–C 110 to 111°)", "C2": "2 O at 1.25 and 1.26 Å (126° apart) and 1 C at 1.55 Å", "P": "1 H at 1.41 Å and 3 O (1 at 1.51, 1 at 1.53 and 1 at 1.54 Å)", "O1": "1 C at 1.25 Å and 1 Mn at 2.20 Å (C–O–Mn 115°)", "O2": "1 C at 1.26 Å and 2 Mn at 2.18 and 2.32 Å", "O3, O4 and O5": "1 P at 1.51 to 1.54 Å and 1 Mn at 2.07 to 2.14 Å (P–O–Mn 123 to 132°)"}, "shortest_distances_of_other_pairs_Å": {"Mn–Mn": 3.22}, "lowest_mixture_of_other_formulas": [{"formula": "NH4MnPO4·H2O", "space_group": "Pmn2_1", "share_of_atoms": 0.778, "formation_energy_eV_per_atom": -1.431}, {"formula": "C", "share_of_atoms": 0.153}, {"formula": "CH4", "space_group": "I-43m", "share_of_atoms": 0.069, "formation_energy_eV_per_atom": -0.258, "structure_is_from": "the Materials Project"}], "energy_above_that_mixture_meV_per_atom": 157}, "measured": ["The calculation began from the structure of COD 7202534 (Mandal et al., Journal of Materials Chemistry, 2007, doi:10.1039/b614186b).", "Measured: volume 9.28 Å³/atom (293 K, diffraction)."], "structure": {"cell": {"a": 6.007, "b": 10.63, "c": 10.313, "beta": 99.07}, "sites": [["N", "4e", 0.2057, 0.0697, 0.0118], ["H", "4e", 0.0504, 0.1958, 0.1254], ["H", "4e", 0.0856, 0.6799, 0.5387], ["H", "4e", 0.0671, 0.0188, 0.8202], ["H", "4e", 0.2981, 0.0325, 0.0985], ["H", "4e", 0.3062, 0.5692, 0.3868], ["H", "4e", 0.3036, 0.137, 0.9744], ["H", "4e", 0.26, 0.7151, 0.7693], ["Mn", "4e", 0.3843, 0.1119, 0.4083], ["C", "4e", -0.0018, 0.1286, 0.0469], ["C", "4e", 0.0721, 0.5529, 0.0378], ["C", "4e", 0.1503, 0.5283, 0.4088], ["P", "4e", 0.4687, 0.6543, 0.7703], ["O", "4e", 0.0146, 0.1174, 0.382], ["O", "4e", 0.2677, 0.5655, 0.0098], ["O", "4e", 0.3827, 0.1851, 0.6009], ["O", "4e", 0.4148, 0.513, 0.7509], ["O", "4e", 0.4368, 0.2059, 0.8487]], "relaxed_in": "r²SCAN+rVV10", "before_relaxation": {"source": "a measured one from the Crystallography Open Database", "space_group": "P2_1/c", "cell": {"a": 6.063, "b": 10.712, "c": 10.387, "beta": 97.96}, "sites": [["N", "4e", 0.2064, 0.0669, 0.0139], ["H", "4e", 0.0377, 0.1877, 0.1144], ["H", "4e", 0.0727, 0.6711, 0.5306], ["H", "4e", 0.0865, 0.0082, 0.8324], ["H", "4e", 0.2798, 0.032, 0.0862], ["H", "4e", 0.2919, 0.5702, 0.396], ["H", "4e", 0.2956, 0.125, 0.9857], ["H", "4e", 0.3219, 0.6989, 0.77], ["Mn", "4e", 0.3864, 0.113, 0.4084], ["C", "4e", 0.0003, 0.1272, 0.0453], ["C", "4e", 0.072, 0.5509, 0.0393], ["C", "4e", 0.1549, 0.5304, 0.4125], ["P", "4e", 0.4654, 0.6564, 0.7713], ["O", "4e", 0.0178, 0.1166, 0.384], ["O", "4e", 0.2692, 0.5586, 0.0165], ["O", "4e", 0.3985, 0.1893, 0.6009], ["O", "4e", 0.4126, 0.517, 0.7526], ["O", "4e", 0.4328, 0.2065, 0.8448]]}}, "notes_on_the_results": {"notes": ["DFT reaches this structure both by itself and after a learned potential has taken the relaxation's first steps. No distortion of lower symmetry was looked for, except any that an order of spins or orbitals brings, so the crystal may be unstable against one.", "Through its 6 O, Mn shares an edge with 1 Mn, and corners with 3 P. Through its 3 O, P shares corners with 3 Mn. That count leaves out N and C.", "The formation energy is relative to N₂ molecules, H₂ molecules, antiferromagnetic δ-Mn (lower in r²SCAN+rVV10 than its usual form), graphite, black P (measured enthalpies usually start from red P or else from white P, which lies higher) and O₂ molecules.", "The band gap is direct, at the zone-boundary point k = (0.5, 0, 0). Here k is in the reciprocal axes of the conventional cell."]}, "run_times": {"relaxation_and_ground_state": ["The learned potential PET-OMat, first guess at the structure, which DFT may not use (72 atoms): 22 s on 4 vCPUs (AMD EPYC).", "r²SCAN+rVV10 single point, 16 runs (spin-polarised): from 9 s (72 atoms, 16 k-points, light settings) to 29 s (144 atoms, 8 k-points, light settings) on 16 vCPUs (AMD EPYC), summing to 5.0 min.", "r²SCAN+rVV10 relaxation, 4 runs (72 atoms, spin-polarised): from 29 s (12 k-points, 8 steps) to 1.9 min (60 k-points, 8 steps) on 16 vCPUs, summing to 4.1 min.", "r²SCAN+rVV10 single point with band energies, 3 runs (72 atoms, 60 k-points, spin-polarised): from 71 s (bands at 17 k-points) to 88 s (bands at 58 k-points) on 16 vCPUs (AMD EPYC), summing to 4.0 min.", "Together these used 3.5 vCPU-hours."]}}